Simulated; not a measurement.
{"formula": "RbTmP4O12", "space_group": "P2_1/c", "property": "point defect", "of": {"defect": "O vacancy", "site": ["O", "4e", 0.1634, 0.7146, 0.0997]}, "method": {"name": "r²SCAN supercell at one k-point, searched from several starting structures in PBEsol, corrected for its size, and set against HSE06's band edges", "program": "VASP 6.6.1, with our DFT code for the band edges and the permittivity, and pydefect 0.10.1 for the correction", "known_error": "Seven anion vacancies' levels were 0.6 eV from measured ones on average; formation energies were 0.5 eV off for Schottky and Frenkel pairs, nearly all in halides, and a like calculation of neutral oxygen vacancies was 0.8 eV off."}, "notes": ["Aligned by the mean electrostatic potential, HSE06's valence-band top lies 0.85 eV below r²SCAN's, and its conduction-band bottom 0.32 eV above r²SCAN's, whose gap is 6.42 eV with the supercell's settings. The 4f electrons of Tm are held in the core, so any band edge, level or trapping that they would bring is left out. Unless it is said below, a deep level stays put while those edges move, so its depth changes by that edge's shift.", "The remaining notes are on the crystal's structure and ground state.", "Tm is calculated as trivalent, with its 4f electrons held in the core, so their moment and levels are left out. Its PAW file is pslibrary's, regenerated with an added f projector that was set by agreement with VASP.", "Tm's empty 4f level may really lie below the conduction band, and narrow the gap.", "The gap in r²SCAN is usually too narrow, unless a real 4f level lies inside it."], "caution": "Some of these results are doubtful; see the notes after them.", "values": {"host_band_gap_eV": 7.58, "stable_charges": [2, 1, 0, -1, -2], "transition_levels": [{"charges": "+2/+1", "above_valence_band_eV": 1.72, "below_conduction_band_eV": 5.86}, {"charges": "+1/0", "above_valence_band_eV": 2.06, "below_conduction_band_eV": 5.51}, {"charges": "0/-1", "above_valence_band_eV": 6.35, "below_conduction_band_eV": 1.23}, {"charges": "-1/-2", "above_valence_band_eV": 6.64, "below_conduction_band_eV": 0.93}], "formation_energy_with_fermi_level_at_valence_band_top_eV": {"+2": -2.58, "+1": -0.86, "0": 1.21, "-1": 7.56, "-2": 14.2}, "formation_energy_with_fermi_level_in_mid_gap_eV": 1.21, "growth_for_these_energies": {"favours_the_defect": "most", "chemical_potentials_from_elements_at_0_K_eV": {"O": -3.18}, "in_equilibrium_with": ["elemental P", "solid RbTmP₂O₇ from the Materials Project"]}, "opposite_growth": {"chemical_potentials_from_elements_at_0_K_eV": {"O": -1.1}, "in_equilibrium_with": ["O₂ gas at 1000 K and 1 bar"], "adds_to_formation_energy_eV": 2.08}, "unpaired_electrons": {"+2": 0, "+1": 1, "0": 0, "-1": 1, "-2": 0}, "capture_of_a_carrier": {"charge_before": 1, "captures": "electron", "zero_phonon_line_eV": 5.51, "relaxation_energy_eV": 1.87, "mean_phonon_energy_meV": 87, "huang_rhys_factor": 21.4, "classical_barrier_to_nonradiative_capture_eV": 1.77, "emission_peak_if_radiative_eV": 3.64, "emission_width_at_300_K_eV": 0.99}}, "structure": {"cell": {"a": 10.199, "b": 8.793, "c": 12.685, "beta": 124.13}, "sites": [["Rb", "4e", 0.2331, 0.0629, 0.0428], ["Tm", "4e", 0.3158, 0.7278, 0.8176], ["P", "4e", 0.0248, 0.0241, 0.2802], ["P", "4e", 0.1985, 0.6128, 0.0247], ["P", "4e", 0.3272, 0.1708, 0.3685], ["P", "4e", 0.3906, 0.0919, 0.7424], ["O", "4e", 0.0364, 0.5508, 0.9011], ["O", "4e", 0.0737, 0.5868, 0.7191], ["O", "4e", 0.1349, 0.5933, 0.3016], ["O", "4e", 0.1555, 0.1571, 0.3455], ["O", "4e", 0.1634, 0.7146, 0.0997], ["O", "4e", 0.269, 0.0469, 0.5967], ["O", "4e", 0.2807, 0.2102, 0.756], ["O", "4e", 0.2973, 0.6727, 0.9818], ["O", "4e", 0.3719, 0.0256, 0.3367], ["O", "4e", 0.4249, 0.5427, 0.325], ["O", "4e", 0.4317, 0.2437, 0.4949], ["O", "4e", 0.4745, 0.6773, 0.7429]], "relaxed_in": "r²SCAN", "starting_structure": "a calculated one from the Materials Project"}, "ground_state": {"method": "r²SCAN", "program": "our DFT code", "energy_above_hull_meV_per_atom": 0, "magnetic_order_without_4f_moments": "none"}, "notes_on_the_results": {"notes": ["Charges from +2 to −2 were calculated, in a supercell of 72 atoms whose images lie 8.8 Å apart. There, at one mean-value k-point, away from Γ, VASP relaxed 13 defect structures with PBEsol, and then, with r²SCAN, the best at each charge that the defect held. A relaxation stops, often at its first step in the second functional, once it is predicted to gain under 4 meV more in the first or 8 meV in the second, and that gain is counted. One that runs out of steps may have up to 50 meV left. The size correction (after Kumagai and Oba) uses a static permittivity of 6.1 to 7.3 by axis. Of three sites it is on the one that is lowest at a charge of +2, by 0.09 and 0.25 eV in PBEsol. Its other charges were started only there, and on another site its levels may differ. Of the twelve sites that O has, only three were calculated.", "At a charge of +2, one P atom nearby moves 1.0 Å away from the site, and then has 4 O at 1.45 to 1.72 Å. At a charge of +1, with one unpaired electron and 67% of the atoms' spin on one P and one O, its nearest P (at first 1.49 Å away) moves about 0.1 Å outwards. At a charge of 0, its nearest P (at first 1.49 Å away) moves about 0.1 Å inwards. At a charge of −1, with one unpaired electron and 58% of the atoms' spin on one P, its nearest P (at first 1.49 Å away) moves about 0.25 Å inwards. At a charge of −2, one P atom nearby moves 1.1 Å, and then has 2 O at 1.60 to 1.81 Å.", "At a charge of +1 the defect can capture an electron from the conduction-band bottom, which frees 5.51 eV. The atoms then move, by 2.8 amu^½ Å in mass-weighted distance, and give 1.87 eV to phonons, so the emission peaks at 3.64 eV. Of that relaxation, 0.44 eV is the correction for the cell's size, mostly for the ions' polarisation beyond it. The motion and its forces are only those within the cell. By the forces that set off that motion, the phonons' mean energy is 87 meV, and so the Huang–Rhys factor is 21. That makes the band 0.95 eV wide at half its height in the cold, and 0.99 eV at 300 K. The two states' parabolas cross 1.8 eV up, which is the classical barrier to capture without light. Any error in HSE06's gap passes into these energies. Stiff modes rule the phonons' mean energy, so the Huang–Rhys factor is a lower bound. The electron is taken from its band's edge, though by this method it first traps itself in this crystal, by 1.59 eV, which would lower the zero-phonon line by as much. In our tests in GaN, this method's emission peaks were 0.15 to 0.9 eV too low.", "O₂ is taken as no richer than at 1000 K and 1 bar, and all else is at 0 K. With the Fermi level less than 1.29 eV above the valence-band top, or less than 0.48 eV below the conduction-band bottom, its energy is below zero, so it would form until it had pushed the Fermi level back.", "By this method, the last electron at a charge of −1 and −2 is bound hardly more deeply, if at all, than one that traps itself in the perfect crystal, which gains 1.59 eV with its self-interaction avoided. So it may belong or pass to the host, and those charges may not be stable. Only the nearest neighbours are listed, so longer bonds may be left out. HSE06 often makes so wide a gap too narrow, by a few tenths of an eV or, in the widest, by over 2 eV, so levels may lie further from one edge or both than is given, and one just inside the true gap may be missed. The edges' error also passes into the formation energies of charged states, and of those with a shallow or localised carrier."]}, "run_times": {"this_property": ["Our DFT code, r²SCAN single point (72 atoms, 18 k-points): 15 s on 16 vCPUs (AMD EPYC).", "Our DFT code, HSE06 single point with band energies (72 atoms, 8 k-points, bands at 1 k-point): 6.5 min on 32 vCPUs (Intel Xeon).", "Our DFT code, r²SCAN single point with band energies (72 atoms, 24 k-points, bands at 4 k-points): 28 s on 16 vCPUs (Intel Xeon).", "Our DFT code, r²SCAN DFPT Γ-point phonons, permittivity and Born charges with their ground state (72 atoms, 18 k-points): 2.2 h on 16 vCPUs (AMD EPYC).", "pydefect, finite-size charge corrections, 15 runs: 2 to 4 s each on 4 vCPUs, summing to 49 s.", "Its runs, timed or not, include those on the perfect crystal, and any on an element, but not those behind its hull of competing phases."]}}